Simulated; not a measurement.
{"formula": "Na4Ac3PuS8", "space_group": "R-3m", "property": "relaxed structure and formation energy", "method": {"name": "r²SCAN+rVV10", "program": "dft", "known_error": "On compounds of Pa to Cm in our tests, with or without rVV10, it missed over 50 measured formation enthalpies by 0.07 to 0.08 eV per atom and 147 volumes by 2.2% on average."}, "notes": ["A learned potential took the relaxation's first steps, and DFT finished it. No distortion of lower symmetry was looked for, except any that an order of spins or orbitals brings, so the crystal may be unstable against one.", "The values with spin–orbit coupling rest on a further run, with no atom moved and the spins started along c. All the others leave it out. With Pa to Cm we haven't tested the coupling's effect on the formation energy against measurement, and it can differ much between functionals and between programs.", "The hull is built from a list of measured and predicted phases of these elements, in the same method. Most of those were relaxed by a learned potential and then loosely by DFT, which in a few left the potential's cell as it was.", "In our tests the cohesive energies of Th to Cm missed by up to 1 eV per atom.", "The density takes Pu's mass number as 244.", "A label such as Na1 counts that element's sites, in the structure's order.", "The formation energy is relative to bcc Na, fcc Ac, distorted δ-Pu (not its usual form, antiferromagnetic in r²SCAN+rVV10, unlike the real metal) and orthorhombic S₈.", "Our list of phases has no other structure of this formula, so none was compared.", "A partly filled 5f shell has several states in r²SCAN, and a calculation can end in one that is up to 0.1 eV per atom above the lowest, with another gap and another ranking of the magnetic orders.", "The moments on plutonium are the spins alone, without the orbital moment, which opposes the spin and is usually as large or larger. The real moments on plutonium, and their order, may be quite different, or they may vanish. With five 5f electrons plutonium's real moment is about 1 μB at most, and with six it is zero, so a larger spin here doesn't mean a larger real moment.", "Actinium and plutonium have no stable isotopes, so this crystal is radioactive.", "Whether the band gap is direct is left open, since the calculated cell is nearly 4 copies of a smaller one, whose bands it folds together. r²SCAN puts the filled 5f levels of plutonium too high and the empty ones too low, so the real gap may be much wider than r²SCAN's.", "With spin–orbit coupling a gap in r²SCAN+rVV10 is usually too narrow, so it needn't be nearer the real one than the gap without.", "r²SCAN+rVV10 can choose the wrong magnetic order, or give one to a crystal that really has none."], "caution": "Some of these results are doubtful; see the notes after them.", "structure": {"cell": {"a": 8.562, "c": 19.725}, "sites": [["Na", "3a", 0, 0, 0], ["Na", "9e", 0.5, 0, 0], ["Ac", "9d", 0.5, 0, 0.5], ["Pu", "3b", 0, 0, 0.5], ["S", "6c", 0, 0, 0.2494], ["S", "18h", 0.1602, 0.8398, 0.5802]], "relaxed_in": "r²SCAN+rVV10", "before_relaxation": {"source": "a calculated one from the Alexandria database", "space_group": "R-3m", "cell": {"a": 8.597, "c": 20.082}, "sites": [["Na", "3a", 0, 0, 0], ["Na", "9e", 0.5, 0, 0], ["Ac", "9d", 0.5, 0, 0.5], ["Pu", "3b", 0, 0, 0.5], ["S", "6c", 0, 0, 0.2479], ["S", "18h", 0.1597, 0.8403, 0.5782]]}}, "values": {"formation_energy_eV_per_atom": -2.046, "energy_above_hull_meV_per_atom": 16, "cohesive_energy_eV_per_atom": 4.82, "band_gap_eV": 0.97, "density_g_per_cm3": 5.07, "volume_Å3_per_atom": 26.09, "magnetic_order": "ferromagnetic", "kind_of_order_is_decided_in_this_method": false, "net_moment_μB_per_formula_unit": 5.0, "formation_energy_with_spin_orbit_eV_per_atom": -2.039, "band_gap_with_spin_orbit_eV": 0.84, "dimensions_of_bonding": 3, "is_polar": false, "nearest_neighbours_Å": {"Pu–S": 2.85, "Ac–S": 2.96, "Na–S": 2.97}, "neighbours": {"Na1": "6 S at 3.08 Å [NaS₆ octahedron]", "Na2": "6 S at 2.97 Å [NaS₆ octahedron]", "Ac": "6 S (2 at 2.96 and 4 at 2.98 Å) [AcS₆ octahedron, angles 83 to 97°]", "Pu": "6 S at 2.85 Å [PuS₆ octahedron]", "S1": "3 Ac at 2.96 Å and 3 Na at 2.97 Å", "S2": "1 Pu at 2.85 Å, 3 Na (2 at 2.97 and 1 at 3.08 Å) and 2 Ac at 2.98 Å"}, "lowest_mixture_of_other_formulas": [{"formula": "NaAcS2", "space_group": "I4_1/amd", "share_of_atoms": 0.75, "formation_energy_eV_per_atom": -2.11, "structure_is_by_analogy": true}, {"formula": "NaPuS2", "space_group": "R-3m", "share_of_atoms": 0.25, "formation_energy_eV_per_atom": -1.914, "structure_is_by_analogy": true}], "energy_above_that_mixture_meV_per_atom": 16}, "notes_on_the_results": {"notes": ["Through its 6 S, Na1 shares edges with 6 Na and 6 Ac, and corners with 6 Pu. Through its 6 S, Na2 shares edges with 6 Na, 4 Ac and 2 Pu, and corners with 6 Ac. Through its 6 S, Ac shares edges with 6 Na, 4 Ac and 2 Pu, and corners with 6 Na. Through its 6 S, Pu shares edges with 6 Na and 6 Ac, and corners with 6 Na.", "The magnetic order is undecided, since the lowest states are too close to rank with confidence. The spins lie 8.2 Å or more apart and hardly couple, so they would be paramagnetic at all but the lowest temperatures."]}, "run_times": {"relaxation_and_ground_state": ["The learned potential PET-OMat, first guess at the structure, which DFT may not use (16 atoms): 11 s on 4 vCPUs (AMD EPYC).", "r²SCAN+rVV10 single point, 2 runs (16 atoms, 3×3×3 k-mesh, spin-polarised): 92 s (light settings) and 2.2 min on 4 vCPUs (Intel Xeon).", "r²SCAN+rVV10 single point, 16 runs (spin-polarised): from 21 s (16 atoms, 36 k-points, light settings) to 3.3 min (32 atoms, 63 k-points) on 16 vCPUs, summing to 18 min.", "r²SCAN+rVV10 single point (32 atoms, 60 k-points, spin-polarised): 14 min on 32 vCPUs (Intel Xeon).", "r²SCAN+rVV10 relaxation, 3 runs (spin-polarised): from 3.0 min (16 atoms, 98 k-points, 6 steps) to 8.2 min (16 atoms, 48 k-points, 10 steps) on 16 vCPUs (Intel Xeon), summing to 17 min.", "r²SCAN+rVV10 single point, with its SCF unconverged (32 atoms, 60 k-points, spin-polarised): 21 min on 16 vCPUs (Intel Xeon).", "r²SCAN+rVV10 single point with band energies, 3 runs (16 atoms, spin-polarised): from 57 s (3×3×3 k-mesh, bands at 18 k-points) to 2.0 min (105 k-points, bands at 118 k-points) on 16 vCPUs, summing to 4.2 min.", "r²SCAN+rVV10+SOC single point with band energies, 2 runs (16 atoms, 3×3×3 k-mesh): 7.5 min (bands at 18 k-points) and 28 min (with a search for the band edges over many further k-points) on 16 vCPUs (Intel Xeon).", "Together these used 33 vCPU-hours."]}}